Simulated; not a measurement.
{"property": "migration barrier of a dopant or an impurity", "host": "CdTe", "host_structure": "zinc-blende", "guest": "Mg", "defect": "interstitial Mg", "charge": 2, "unpaired_electrons": 0, "choice_of_charge": "Only this charge was tried. It needn't be the stable one at a given Fermi level.", "definition": "The highest point of the lowest path that was found on which the guest can travel without end in at least one direction, counted from the defect's lowest form (a form is a relaxed local minimum), at a fixed charge and spin. As for diffusion in equilibrium, the path needn't pass through that form, though a guest that starts there has to get out of it first. The guest may take a host atom's site while that atom stays beside it (within 3.3 Å for the lowest form, unless the path has a lower one, and about 4.7 Å on the way, or 0.3 Å more in the larger cell). It leaves out the energy to form the defect, and any trapping at others.", "method": "Plane-wave PAW DFT in our DFT code, on the host's r²SCAN lattice, with the supercell fixed and all atoms free. Forms were relaxed from many starts and joined by climbing-image elastic bands, in r²SCAN at 420 eV, in 64 sites with 2×2×2 k-points. The search then went on from its low forms and hops in 128 sites with one mean-value k-point. In all it took 50 relaxations and 25 bands in r²SCAN. r²SCAN's barrier is from single points on the deciding structures, at 520 eV with 2×2×2 k-points. HSE06's adds to each of those the change from r²SCAN to HSE06 in the 64-site cell, where both relaxed the forms and the bands. HSE06 had no search of its own. The barrier has no spin polarisation. Single points at 420 eV, with the searches' k-points, then tested the lowest form and the highest saddle against r²SCAN's triplet and, if that lay under 2.5 eV above, against a start with opposite spins. Warnings about magnetism can come from those. A charged cell has a uniform background, and no correction, which would nearly cancel in a barrier. There is no zero-point, thermal, spin–orbit or added dispersion term.", "known_errors": "Against measured barriers of interstitials, r²SCAN missed 13 in covalent semiconductors, mostly silicon, by 0.11 eV on average (at worst 0.75 too low); 5 of H, Li and He in TiO₂, SnO₂ and In₂O₃ by 0.42 eV on average (at worst 1.15 too low); and 10 loosely measured ones, most in nitrides, by 0.43 eV on average (at worst 1.15 too low). HSE06 did about as well. None was of a halogen or in HfO₂, ZrO₂ or Al₂O₃, and a measured barrier can include trapping or be along a harder direction. The search can miss a lower form or path. A second one, with other random starts and twice the effort, moved 3 of 97 barriers by over 0.1 eV. VASP, on the same structures, came within 0.02 eV of 18 r²SCAN barriers of closed-shell defects in hosts with a gap, on average, and 0.11 at worst.", "migration_barrier_eV": {"r2SCAN": 0.6, "HSE06": 0.62}, "r2SCAN_barrier_is_for_travel": "in all three dimensions", "directions": {"about": "These are r²SCAN's as relaxed, and those by extent count from form A. Directions and planes are in the conventional cell, and stand for their equivalents, which together may span more dimensions than one path does. All but the lowest had a lighter search, and so are upper bounds.", "r2SCAN_barriers_by_extent_of_travel_eV": {"in all three dimensions": 0.61}}, "path": {"about": "Structures and energies here are r²SCAN's as relaxed, before the final single points, and energies count from form A. A letter stands for all of a form's copies by symmetry, and a hop may be taken either way. Up to five of the lowest forms are listed, with those on the path. Other atoms than those named may lie well off their sites.", "forms": {"A": {"r2SCAN_energy_eV": 0.0, "is": "Mg between the sites. Nearest to the guest are 4 Te at 2.82 Å and 6 Cd at 3.44 to 3.45 Å."}, "B": {"r2SCAN_energy_eV": 0.45, "is": "Mg between the sites. Nearest to the guest are 4 Cd at 3.12 to 3.13 Å and 6 Te at 3.16 to 3.19 Å."}, "C": {"r2SCAN_energy_eV": 0.66, "is": "Mg on a site of Cd, with a displaced Cd atom 3.1 Å from it. Nearest to the guest are 4 Te at 2.71 to 2.85 Å and 1 Cd at 3.13 Å."}}, "hops": [{"hop": 1, "between": ["A", "B"], "largest_moves": "Mg by 2.8 Å", "r2SCAN_energies_along_it_eV": [0.0, 0.16, 0.48, 0.61, 0.57, 0.48, 0.46], "is_the_highest": true}], "a_sequence_of_hops_that_repeats": [1, 1], "at_the_highest_saddle": "Nearest to the guest are 3 Te at 2.76 Å and 3 Cd at 3.04 Å."}, "r2SCAN_as_relaxed_by_sites_in_the_supercell_eV": {"64": 0.59, "128": 0.61, "64, for the larger cell's form and saddle": 0.59}, "structures": {"about": "The cells are the host's r²SCAN ones. The atoms are those within 4.5 Å of the guest, in Å from it, as r²SCAN relaxed them. The saddle needn't lie beside the lowest form.", "space_group": "F-43m (216)", "conventional_cell_ang": [[6.557, 0.0, 0.0], [0.0, 6.557, 0.0], [0.0, 0.0, 6.557]], "supercell_ang": [[0.0, 13.115, 13.115], [13.115, 0.0, 13.115], [13.115, 13.115, 0.0]], "lowest_form": ["Mg 0.00 0.00 0.00", "Te 1.62 1.63 1.63", "Te 1.62 -1.63 -1.63", "Te -1.63 1.63 -1.63", "Te -1.63 -1.63 1.63", "Cd 3.44 0.00 0.00", "Cd 0.00 3.44 0.00", "Cd 0.00 -3.44 -0.01", "Cd 0.00 0.00 -3.44", "Cd 0.00 0.00 3.44", "Cd -3.45 0.00 0.00"], "highest_saddle": ["Mg 0.00 0.00 0.00", "Te 2.58 0.70 0.70", "Te -0.70 0.70 -2.58", "Te -0.70 -2.58 0.70", "Cd -2.62 -1.08 -1.08", "Cd 1.09 2.63 -1.08", "Cd 1.09 -1.08 2.63", "Cd -2.32 2.32 2.32", "Te -0.67 3.96 0.67", "Te -0.67 0.67 3.96", "Te -3.96 0.67 0.67", "Cd 0.99 -0.99 -4.27", "Cd 0.99 -4.27 -0.99", "Cd 4.27 -0.99 -0.99", "Te 2.59 -2.60 -2.60"]}, "warnings_in_any_run_including_those_set_aside": {"cutoff_below_recommended": "The cutoff of 420 eV is below the recommended 500 eV.", "neb_end_point": "The last end point is roughly 0.009 eV above its minimum, with a residual force of 0.0383 eV/Å, so the barrier from this end point is underestimated.", "lost_moment": "An atom or the cell lost its initial magnetic moment."}, "run_times": ["a first look at one charge, with several r²SCAN relaxations side by side, in our DFT code (65 atoms): 1,429 s on 16 vCPUs (AMD EPYC).", "a stretch of the search, which is many r²SCAN relaxations and elastic bands, in our DFT code, 5 runs (65 to 129 atoms): 2,806 to 6,332 s each on 16 vCPUs (AMD EPYC, Intel Xeon).", "r²SCAN single point, in our DFT code, 2 runs (65 atoms): 105 to 106 s each on 16 vCPUs (AMD EPYC).", "r²SCAN single point, at the higher cutoff and on the finer mesh, in our DFT code, 2 runs (129 atoms): 403 to 408 s each on 16 vCPUs (AMD EPYC).", "relaxations in r²SCAN and then in HSE06, in our DFT code (65 atoms): 927 s on 16 vCPUs (AMD EPYC).", "elastic bands in r²SCAN and then in HSE06, with their ends' relaxations, in our DFT code (65 atoms): 1,071 s on 32 vCPUs (AMD EPYC).", "HSE06 single point, in our DFT code (65 atoms): 701 s on 16 vCPUs (AMD EPYC).", "r²SCAN single points that test a closed shell against spin-polarised states, in our DFT code (129 atoms): 760 s on 16 vCPUs (AMD EPYC).", "r²SCAN and HSE06 single points that test a closed shell against spin-polarised states, in our DFT code, 2 runs (65 atoms): 3,612 to 4,264 s each on 16 vCPUs (AMD EPYC)."]}